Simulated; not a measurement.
{"formula": "VRu4Ga3", "space_group": "I4/mmm", "property": "plasma frequency and Fermi velocity", "method": {"name": "r²SCAN", "program": "The DFT code and BoltzTraP2 26.3.1", "known_error": "In our tests on 28 metals, its plasma frequencies missed the measured ones by 13% in the median and were mostly too high, most of all in the magnets Fe and FeSn, at 1.7 and 2.6 times the measured."}, "notes": ["BoltzTraP2 interpolated the bands from 525 irreducible k-points. The sums over the Fermi surface are at 300 K, without spin–orbit coupling. The plasma frequency is Drude's, unscreened. All electrons are taken to have one mean free path λ, which isn't calculated. Correlations that make electrons heavier are left out."], "values": {"plasma_frequency_eV": 4.45, "rms_fermi_velocity_1e5_m_per_s": 3.83, "resistivity_times_mean_free_path_1e-16_ohm_m2": 10.9, "lowest_plasma_frequency_eV": 3.85, "highest_plasma_frequency_eV": 4.72, "resistivity_times_mean_free_path_along_best_axis_1e-16_ohm_m2": 10.4, "resistivity_times_mean_free_path_along_worst_axis_1e-16_ohm_m2": 12.2}, "structure": {"cell": {"a": 4.237, "c": 11.938}, "sites": [["V", "2a", 0, 0, 0], ["Ru", "8g", 0, 0.5, 0.1253], ["Ga", "2b", 0, 0, 0.5], ["Ga", "4e", 0, 0, 0.2496]], "relaxed_in": "r²SCAN", "starting_structure": "a calculated one from the Alexandria database"}, "ground_state": {"method": "r²SCAN", "program": "dft", "energy_above_hull_meV_per_atom": 1, "magnetic_order": "none"}, "notes_on_the_results": {"notes": ["The plasma frequency is 4.72 eV in the ab plane and 3.85 along c, with a root mean square of 4.45. On their own k-mesh, these sums have 0.69 states per eV and atom at the Fermi level.", "The resistivity times λ is 10.4 × 10⁻¹⁶ Ω m² in the ab plane and 12.2 along c, with a harmonic mean of 10.9."]}, "run_times": {"this_property": ["r²SCAN single point with band energies, 2 runs (8 atoms, 400 k-points): 15 s (bands at 87 k-points) and 18 s (bands at 180 k-points) on 4 vCPUs (AMD EPYC).", "r²SCAN single point with band energies, 3 runs (8 atoms, 400 k-points): from 10 s to 12 s (both of those: bands at 320 k-points) on 16 vCPUs (AMD EPYC), summing to 34 s.", "BoltzTraP2, band interpolation and Boltzmann transport, 3 runs (8 atoms, 6 bands): from 6 s (87 irreducible k-points) to 7 s (525 irreducible k-points) on 4 vCPUs (AMD EPYC), summing to 19 s.", "Together these used 13 vCPU-minutes."]}}